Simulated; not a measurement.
{"formula": "C28H24N4O14S6", "space_group": "P-1", "property": "relaxed structure and formation energy", "method": {"name": "r²SCAN+rVV10", "program": "dft", "known_error": "On molecular and organic crystals with hydrogen in our tests, none with a Hubbard U, it put 14 formation energies 0.1 eV per atom below their measured enthalpies, and made volumes 5% too small, on average. Its competing phases and elements may have used any of our builds. Put on one zero, their energies agreed within 0.13 meV per atom in nine of ten, but about one magnetic run in fifty ended in another state."}, "notes": ["The hull is built from a list of measured and predicted phases of these elements, in the same method. Most of those were relaxed by a learned potential and then loosely by DFT, which in a few left the potential's cell as it was.", "The formation energy leaves out zero-point energy, which matters with so much hydrogen.", "The cohesive energy is relative to free atoms, and not to free molecules.", "An organic compound can lie far above the hull and still keep, since its bonds change only over high barriers.", "The groups are judged by their atoms' distances, and leave out bonds to metals.", "A label such as C1 counts that element's sites, in the structure's order.", "The formation energy is relative to graphite, H₂ molecules, O₂ molecules, N₂ molecules and orthorhombic S₈.", "Our list of phases has no other structure of this formula, so none was compared.", "In a crystal of molecules, the gap in r²SCAN+rVV10 was typically 35 to 45% narrower than by G₀W₀ in our tests."], "structure": {"cell": {"a": 8.224, "b": 8.973, "c": 12.259, "alpha": 93.85, "beta": 106.88, "gamma": 112.98}, "sites": [["C", "2i", 0.0082, 0.2472, 0.2147], ["C", "2i", 0.0138, 0.2643, 0.3292], ["C", "2i", 0.0712, 0.1402, 0.7576], ["C", "2i", 0.1616, 0.2435, 0.1908], ["C", "2i", 0.1759, 0.2833, 0.4207], ["C", "2i", 0.3027, 0.4629, 0.8214], ["C", "2i", 0.3207, 0.2554, 0.2785], ["C", "2i", 0.3283, 0.275, 0.3932], ["C", "2i", 0.3364, 0.9432, 0.6708], ["C", "2i", 0.3596, 0.0292, 0.58], ["C", "2i", 0.4138, 0.7214, 0.277], ["C", "2i", 0.4406, 0.0235, 0.786], ["C", "2i", 0.4375, 0.8097, 0.1895], ["C", "2i", 0.4862, 0.1988, 0.6079], ["H", "2i", 0.0714, 0.9573, 0.273], ["H", "2i", 0.1138, 0.7635, 0.8558], ["H", "2i", 0.0924, 0.3256, 0.5504], ["H", "2i", 0.1499, 0.1325, 0.8436], ["H", "2i", 0.1413, 0.1361, 0.695], ["H", "2i", 0.1898, 0.8393, 0.4526], ["H", "2i", 0.3243, 0.5911, 0.8368], ["H", "2i", 0.3172, 0.5916, 0.2548], ["H", "2i", 0.3621, 0.4386, 0.7571], ["H", "2i", 0.3612, 0.4316, 0.9037], ["H", "2i", 0.4361, 0.2481, 0.2566], ["H", "2i", 0.4268, 0.959, 0.8567], ["O", "2i", 0.0005, 0.1821, -0.0062], ["O", "2i", 0.0212, 0.6503, 0.3577], ["O", "2i", 0.1961, 0.3093, 0.5323], ["O", "2i", 0.2327, 0.575, 0.0487], ["O", "2i", 0.2684, 0.9603, 0.4683], ["O", "2i", 0.297, 0.2366, 0.0517], ["O", "2i", 0.3658, 0.8024, 0.9931], ["N", "2i", 0.1523, 0.2195, 0.0708], ["N", "2i", 0.3377, 0.7231, 0.0692], ["S", "2i", 0.0547, 0.3334, 0.769], ["S", "2i", 0.1794, 0.7286, 0.6366], ["S", "2i", 0.4578, 0.6886, 0.4987]], "relaxed_in": "r²SCAN+rVV10", "before_relaxation": {"source": "a measured one from the Crystallography Open Database", "space_group": "P-1", "cell": {"a": 8.299, "b": 9.149, "c": 12.431, "alpha": 93.27, "beta": 107.02, "gamma": 113.53}, "sites": [["C", "2i", 0.0116, 0.2491, 0.22], ["C", "2i", 0.0154, 0.2636, 0.3326], ["C", "2i", 0.0703, 0.1437, 0.7607], ["C", "2i", 0.1642, 0.2456, 0.1975], ["C", "2i", 0.1749, 0.2828, 0.4222], ["C", "2i", 0.2969, 0.4611, 0.8196], ["C", "2i", 0.3187, 0.2562, 0.2833], ["C", "2i", 0.3275, 0.2754, 0.3962], ["C", "2i", 0.3351, 0.9424, 0.6701], ["C", "2i", 0.3592, 0.0302, 0.5795], ["C", "2i", 0.4189, 0.7258, 0.2786], ["C", "2i", 0.4372, 0.0198, 0.7823], ["C", "2i", 0.4436, 0.8159, 0.1929], ["C", "2i", 0.4838, 0.1959, 0.6075], ["H", "2i", 0.0549, 0.9468, 0.2737], ["H", "2i", 0.094, 0.7582, 0.8408], ["H", "2i", 0.0994, 0.3104, 0.5414], ["H", "2i", 0.1299, 0.1317, 0.8382], ["H", "2i", 0.1463, 0.143, 0.7136], ["H", "2i", 0.1998, 0.8628, 0.4616], ["H", "2i", 0.317, 0.5748, 0.8287], ["H", "2i", 0.3369, 0.6129, 0.2592], ["H", "2i", 0.3524, 0.44, 0.7644], ["H", "2i", 0.3561, 0.44, 0.8938], ["H", "2i", 0.4197, 0.2504, 0.265], ["H", "2i", 0.4262, 0.9611, 0.8424], ["O", "2i", 0.0041, 0.1878, 0.0018], ["O", "2i", 0.022, 0.6542, 0.357], ["O", "2i", 0.196, 0.3079, 0.5345], ["O", "2i", 0.2382, 0.5849, 0.0531], ["O", "2i", 0.2699, 0.9617, 0.4684], ["O", "2i", 0.2985, 0.2397, 0.061], ["O", "2i", 0.3717, 0.808, 0.9978], ["N", "2i", 0.1552, 0.2231, 0.0784], ["N", "2i", 0.3435, 0.7302, 0.0729], ["S", "2i", 0.0516, 0.3308, 0.7683], ["S", "2i", 0.1784, 0.7313, 0.6352], ["S", "2i", 0.4594, 0.6891, 0.4968]]}}, "values": {"formation_energy_eV_per_atom": -0.188, "energy_above_hull_meV_per_atom": 404, "cohesive_energy_eV_per_atom": 4.79, "band_gap_eV": 2.03, "gap_is_direct": false, "least_direct_gap_eV": 2.05, "density_g_per_cm3": 1.77, "volume_Å3_per_atom": 10.26, "magnetic_order": "none", "covalent_groups_of_non_metals_per_formula_unit": {"C24H12N4O12S4": 1, "C2H6OS": 2}, "dimensions_of_bonding": 0, "is_polar": false, "nearest_neighbours_Å": {"H–O": 0.99, "C–H": 1.08, "O–N": 1.23, "C–O": 1.32, "C–C": 1.38, "O–S": 1.54, "C–S": 1.76}, "neighbours": {"C1, C7, C11 and C12": "1 H at 1.08 Å and 2 C at 1.38 to 1.39 Å (C–C–C 119°)", "C2, C8, C9 and C14": "2 C at 1.38 to 1.42 Å (120° apart) and 1 S at 1.76 to 1.78 Å", "C3 and C6": "3 H at 1.09 Å and 1 S at 1.79 Å", "C4 and C13": "2 C at 1.39 Å and 1 N at 1.45 Å", "C5 and C10": "1 O at 1.32 Å and 2 C at 1.41 to 1.42 Å", "H1, H2, H4, H5, H7, H8, H9, H10, H11 and H12": "1 C at 1.08 to 1.09 Å", "H3": "1 O at 1.00 Å, facing 1 O at 1.71 Å (O–H···O 153°)", "H6": "1 O at 0.99 Å, facing 1 O at 1.76 Å (O–H···O 152°)", "O1, O4, O6 and O7": "1 N at 1.23 Å", "O2": "1 S at 1.54 Å", "O3 and O5": "1 H at 0.99 to 1.00 Å and 1 C at 1.32 Å", "N1 and N2": "2 O at 1.23 Å (124° apart) and 1 C at 1.45 Å", "S1": "1 O at 1.54 Å and 2 C at 1.79 Å", "S2 and S3": "2 C at 1.76 to 1.78 Å (101 to 107° apart)"}, "lowest_mixture_of_other_formulas": [{"formula": "NH4HCO3", "space_group": "Pccn", "share_of_atoms": 0.526, "formation_energy_eV_per_atom": -0.965, "structure_is_from": "the Materials Project"}, {"formula": "C", "share_of_atoms": 0.316}, {"formula": "H2O", "space_group": "R-3", "share_of_atoms": 0.079, "formation_energy_eV_per_atom": -1.067, "structure_is_from": "the Materials Project"}, {"formula": "S", "share_of_atoms": 0.079}], "energy_above_that_mixture_meV_per_atom": 404}, "measured": ["Measured at 173 K: a = 8.299 Å, b = 9.149 Å, c = 12.431 Å, α = 93.27°, β = 107.02° and γ = 113.53° (Desroches et al., New Journal of Chemistry, 2002; COD 7050789). The relaxed volume is 3.8% smaller. In the measured cell, the relaxed fractional coordinates put every atom but H within 0.12 Å of its measured place, and every H within 0.23 Å. A measured place of H is often rough, above all where it was found with X-rays, which hardly see H and put it too near the atom that it is bonded to."], "notes_on_the_results": {"notes": ["DFT reaches this structure both by itself and after a learned potential has taken the relaxation's first steps. No distortion of lower symmetry was looked for, except any that an order of spins or orbitals brings, so the crystal may be unstable against one.", "The strongest bonds, judged by their lengths, form separate C₂₄H₁₂O₁₂N₄S₄ and C₂H₆OS groups, and the shortest contact between those is H–O at 1.71 Å. Between atoms other than H it is O–O at 2.64 Å.", "No moments survive from a start with parallel spins.", "The band gap is indirect, from Γ to the zone-boundary point k = (0.5, 0, −0.5). The least direct gap lies at the zone-boundary point k = (0.5, 0, −0.5). Here k is in the reciprocal axes of the conventional cell."]}, "run_times": {"relaxation_and_ground_state": ["The learned potential PET-MAD, first guess at the structure, which DFT may not use (76 atoms): 44 s on 4 vCPUs (AMD EPYC).", "r²SCAN+rVV10 single point, 2 runs (76 atoms, 12 k-points, spin-polarised): 17 to 23 s each on 16 vCPUs (Intel Xeon).", "r²SCAN+rVV10 relaxation, 4 runs (76 atoms): from 17 s (12 k-points, 2 steps) to 38 s (60 k-points, 2 steps) on 16 vCPUs (Intel Xeon), summing to 1.9 min.", "r²SCAN+rVV10 single point with band energies, 3 runs (76 atoms, 12 k-points): from 19 s (bands at 15 k-points) to 28 s (bands at 51 k-points) on 16 vCPUs, summing to 75 s.", "Together these used 65 vCPU-minutes."]}}